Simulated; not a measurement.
{"formula": "Sr3Zn2Bi4", "space_group": "C2/m", "property": "Bader charges", "method": {"name": "r²SCAN+rVV10, with Bader's analysis of the density", "program": "our DFT code", "known_error": "In our tests on over 100 crystals, our DFT code's and VASP's mean charges of an element differed by 0.01 e in the median, and by about 0.3 e at most, in perchlorates, where our DFT code's match a calculation with all the electrons."}, "notes": ["Sites are numbered by element in the order of the structure's list, and are given only where an element's atoms differ by 0.05 e or more.", "A Bader charge is not an oxidation state: in a salt it's usually smaller, and in an alloy it also counts how the atoms share the space.", "Our own script averages the atoms' charges, and gives any maximum of the density on a bond between two like atoms of a non-metal or metalloid to those atoms.", "Electrons between the atoms, as in an electride, count as an atom's unless the density has a maximum there.", "The values leave out spin–orbit coupling."], "values": {"mean_charges_e": {"Sr": 1.38, "Zn": 0.09, "Bi": -1.08}, "charges_of_unlike_sites_e": {"Sr1": 1.33, "Sr2": 1.4}, "mean_basin_volumes_Å3": {"Sr": 20.8, "Zn": 20.1, "Bi": 44.6}}, "structure": {"cell": {"a": 17.173, "b": 4.723, "c": 7.499, "beta": 112.47}, "sites": [["Sr", "2a", 0, 0, 0], ["Sr", "4i", 0.1398, 0, 0.6088], ["Zn", "4i", 0.3339, 0, 0.031], ["Bi", "4i", 0.208, 0, 0.1988], ["Bi", "4i", 0.4969, 0, 0.6976]], "relaxed_in": "r²SCAN+rVV10", "starting_structure": "a calculated one from the Alexandria database"}, "ground_state": {"method": "r²SCAN+rVV10", "program": "our DFT code", "energy_above_hull_meV_per_atom": 25, "magnetic_order": "none"}, "run_times": {"this_property": ["Our DFT code, r²SCAN+rVV10 single point with Bader charges (9 atoms, 392 k-points): 19 s on 16 vCPUs (AMD EPYC)."]}}